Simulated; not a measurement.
{"formula": "K3B6O10Br", "space_group": "R3m", "property": "relaxed structure and ground state", "method": {"name": "MS2", "program": "VASP 6.6.1", "in_general": "The crystal is relaxed with density functional theory in VASP, a plane-wave PAW code, using MS2, a meta-GGA functional, with spin. DFT starts from a learned potential's guess (PET-MAD or PET-OMat) where that lies near the starting structure, and from the starting structure too where the guess goes far. A few collinear magnetic orders are tried wherever a moment survives, and the relaxation keeps the starting symmetry unless such an order lowers it. All this is at 0 K, for perfectly ordered crystals, without zero-point energy, spin–orbit coupling, a Hubbard U or long-range dispersion forces. VASP gives the energies, forces and stresses, and our own optimiser moves the atoms and the cell, with the stress corrected for the finite cutoff. In our tests, runs on one structure settled in states up to 0.17 eV per atom apart, and volumes were up to 8% too small."}, "structure": {"cell": {"a": 10.095, "c": 8.88}, "sites": [["K", "9b", 0.1524, 0.8476, 0], ["B", "9b", 0.1496, 0.8504, 0.553], ["B", "9b", 0.2461, 0.7539, 0.3357], ["O", "3a", 0, 0, 0.6628], ["O", "9b", 0.222, 0.778, 0.4922], ["O", "18c", 0.1002, 0.4324, 0.2566], ["Br", "3a", 0, 0, 0.2195]], "relaxed_in": "MS2", "starting_structure": "a measured one from the Crystallography Open Database", "before_relaxation": {"space_group": "R3m", "cell": {"a": 10.125, "c": 8.869}, "sites": [["K", "9b", 0.1531, 0.8469, 0], ["B", "9b", 0.1499, 0.8501, 0.5553], ["B", "9b", 0.2463, 0.7537, 0.3378], ["O", "3a", 0, 0, 0.6652], ["O", "9b", 0.2218, 0.7782, 0.4939], ["O", "18c", 0.1006, 0.4331, 0.2584], ["Br", "3a", 0, 0, 0.2214]]}}, "values": {"volume_Å3_per_atom": 13.06, "density_g_per_cm3": 2.68, "formation_energy_eV_per_atom": -2.41, "band_gap_eV": 5.88, "least_direct_gap_eV": 5.88, "magnetic_order": "none"}, "measured": ["Measured at an unlisted temperature: a = 10.125 Å and c = 8.869 Å (Xia et al., Journal of Applied Crystallography, 2016; COD 2300613). The relaxed volume is 0.5% smaller. In the measured cell, the relaxed fractional coordinates put every atom within 0.02 Å of its measured place."], "notes_on_the_results": {"notes": ["Relaxed K₃B₆O₁₀Br: space group R3m, 20 atoms in the primitive cell, 13.06 Å³ per atom, 2.68 g/cm³", "Neighbours: K has 6 O (4 at 2.79 and 2 at 2.85 Å) and 2 Br at 3.30 and 3.32 Å. B1 has 3 O (2 at 1.36 and 1 at 1.38 Å). B2 has 4 O (1 at 1.45, 2 at 1.46 and 1 at 1.53 Å). O1 has 3 B at 1.53 Å. O2 and O3 have 2 B at 1.36 to 1.46 Å (124 to 130° apart) and 2 K at 2.79 to 2.85 Å. Br has 6 K (3 at 3.30 and 3 at 3.32 Å). The shortest K–B distance is 3.14 Å.", "Formation energy: −2.410 eV per atom, from bcc K (space group Im-3m), α-rhombohedral B (space group R-3m), O₂ molecules and solid Br₂ (space group Cmce).", "Magnetism: no moments survive from a start with parallel spins.", "Band gap (MS2): 5.88 eV, direct, at Γ."]}, "run_times": {"this_calculation": ["VASP, MS2 single point, 2 runs (20 atoms): 3.9 min (100 k-points) and 3.9 min (3×3×3 k-mesh, spin-polarised, light settings) on 4 vCPUs (AMD EPYC).", "The learned potential PET-OMat, finite-difference Hessian to precondition DFT's relaxation (20 atoms): 11 s on 4 vCPUs (AMD EPYC).", "VASP, MS2 relaxation (20 atoms, 3×3×3 k-mesh, 5 steps): 8.7 min on 4 vCPUs (AMD EPYC).", "VASP, MS2 single point with band energies (20 atoms, 54 k-points, bands at 48 k-points): 11 min on 4 vCPUs (AMD EPYC).", "Together these used 1.9 vCPU-hours."]}}